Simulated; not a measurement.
{"formula": "TiPtGe", "space_group": "F-43m", "property": "point defect", "of": {"defect": "Ga on Ge's site"}, "method": {"name": "HSE06 supercell at one k-point, with the atoms held where r²SCAN left them after a search in PBEsol, and corrected for its size", "program": "VASP 6.6.1, with our DFT code for the band gap and the permittivities, and pydefect 0.10.1 for the correction", "known_error": "Only two deep acceptors' levels were checked, which were 0.06 and 0.13 eV deeper than measured."}, "notes": ["Charges from +1 to −1 were calculated, in a supercell of 48 atoms whose images lie 10.3 Å apart. There, at one mean-value k-point, away from Γ, VASP relaxed six defect structures with PBEsol, and then, with r²SCAN, the best at each charge that the defect held. A relaxation stops, often at its first step in the second functional, once it is predicted to gain under 4 meV more in the first or 8 meV in the second, and that gain is counted. One that runs out of steps may have up to 50 meV left. The size correction (after Kumagai and Oba) uses a static permittivity of 22.", "Only the nearest neighbours are listed, so longer bonds may be left out.", "The remaining notes are on the crystal's structure and ground state.", "In an intermetallic compound, boride, carbide or silicide of a transition metal, the gap in r²SCAN can be too wide as well as too narrow.", "With spin–orbit coupling a gap in r²SCAN is usually too narrow, so it needn't be nearer the real one than the gap without."], "caution": "Some of these results are doubtful; see the notes after them.", "structure": {"cell": {"a": 5.948}, "sites": [["Ti", "4a", 0, 0, 0], ["Pt", "4c", 0.25, 0.25, 0.25], ["Ge", "4b", 0.5, 0.5, 0.5]], "relaxed_in": "r²SCAN", "starting_structure": "a calculated one from the Materials Project"}, "values": {"host_band_gap_eV": 1.63, "stable_charges": [0, -1], "transition_levels": [{"charges": "0/-1", "above_valence_band_eV": null, "below_conduction_band_eV": null}]}, "ground_state": {"method": "r²SCAN", "program": "our DFT code", "energy_above_hull_meV_per_atom": 0, "magnetic_order": "none"}, "notes_on_the_results": {"notes": ["VASP then ran HSE06 on three of the defect's structures and on the perfect cell, with the atoms held. Those are the states that were stable in r²SCAN or might become so, and the hybrid hasn't tested any other charge. The valence-band top is the perfect cell's highest level, moved by r²SCAN's step from its k-point to the true top, and the gap of 1.6 eV is HSE06's by our DFT code. These values leave out spin–orbit coupling, which narrows the ground state's gap by 0.13 eV.", "A carrier is widely spread in the hybrid. In so small a cell its exchange with itself and the size correction then make its level too deep, so that isn't settled. In our tests such acceptors came out 0.15 to 0.35 eV deeper than measured.", "As the Fermi level rises through the gap, the defect's charge goes from 0 to −1. (0/−1) isn't settled, and came out 0.11 eV above the valence-band top and 1.52 eV below the conduction-band bottom. No positive state was found to be stable in the gap (though the crossing (+1/0) lies only 0.08 eV inside the valence band).", "Counting from the valence-band top, the study from r²SCAN's energies, in the same gap, has (0/−1) shallow, about 0.044 eV from the valence-band top by a hydrogen-like model.", "At a charge of −1, it has 4 Pt at 2.59 Å and 6 Ti at 2.95 Å, where Ge had 4 Pt at 2.58 Å and 6 Ti at 2.97 Å. At a charge of 0, with one unpaired electron and 50% of the atoms' spin on four Ti, it has 4 Pt at 2.59 Å and 6 Ti at 2.97 Å, where Ge had 4 Pt at 2.58 Å and 6 Ti at 2.97 Å.", "At a charge of 0 a carrier has a wide orbital, which in so small a cell gains up to 0.16 eV too much by exchange with itself, so it may be bound that much less."]}, "run_times": {"this_property": ["Our DFT code, r²SCAN single point (3 atoms, 6×6×6 k-mesh): 4 s on 4 vCPUs (AMD EPYC).", "Our DFT code, HSE06 single point with band energies (3 atoms, 7×7×7 k-mesh, bands at 3 k-points): 24 s on 16 vCPUs (AMD EPYC).", "Our DFT code, r²SCAN single point with band energies (3 atoms, 7×7×7 k-mesh, bands at 4 k-points): 6 s on 4 vCPUs (AMD EPYC).", "Our DFT code, r²SCAN DFPT Γ-point phonons, permittivity and Born charges with their ground state (3 atoms, 7×7×7 k-mesh, further k-points of its own for the field's response): 13 s on 4 vCPUs (AMD EPYC).", "pydefect, finite-size charge corrections, 8 runs: 2 s each on 4 vCPUs (Intel Xeon), summing to 16 s.", "Its runs, timed or not, include those on the perfect crystal, and the semilocal search for the defect's structures."]}}